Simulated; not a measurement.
{"formula": "LiNb0.125Ta0.875O3", "space_group": "R3c", "property": "random alloy", "of": {"alloy": "LiNb1-xTaxO3", "x": 0.875}, "method": {"name": "r²SCAN on a special quasirandom cell of 120 atoms, at 0 K and without the entropy of mixing; the gap is HSE06's without spin–orbit coupling, self-consistent on one k-point, plus what a dense mesh adds in the end members, and with degenerate band edges averaged", "program": "The DFT code, and icet 4.0 for the arrangement", "known_error": "In our tests on 35 oxides of early transition metals to which it gave over 4 eV, HSE06's gap was always wider than the measured one, mostly an edge of absorption, by 1.0 eV on average."}, "notes": ["A point with no name holds a band edge of an end member, and in the alloy may lie on a valley's slope.", "In our tests two codes' mixing energies differed by up to 1.3 meV per atom, which here would be 0.06 eV in the interaction parameter.", "The cell holds only 3 Nb atoms, so it is a rough stand-in for a random alloy, above all for the bowing.", "The distances are means over each shared site's 6 nearest atoms.", "The formation energy is relative to bcc Li, bcc Ta, bcc Nb and O₂ molecules.", "Our list of phases has no other structure of this formula, so none was compared.", "Coordinates of k are in the reciprocal axes of the conventional cell."], "caution": "Some of these results are doubtful; see the notes after them.", "values": {"band_gap_eV": 5.25, "band_gap_with_spin_orbit_eV": 5.17, "gap_type": null, "valence_top_at": "near k = (0, 0, 0.43)", "conduction_bottom_at": "Γ", "least_direct_gap_eV": 5.27, "gaps_to_the_conduction_edge_at_other_points_eV": {"zone-boundary point k = (0, 0.5, 1)": 5.34, "near k = (0, 0.12, 0.01)": 5.35, "near k = (0.23, 0.38, 1)": 5.4, "near k = (0.26, 0.27, 0.64)": 5.47, "near k = (0.23, 0.13, 0.13)": 5.54}, "bowing_at_this_x_eV": 1.28, "bowing_with_spin_orbit_eV": 0.95, "end_members_gaps_in_this_structure_eV": {"LiNbO3": 5.03, "LiTaO3": 5.44}, "mixing_energy_meV_per_atom": 0.6, "interaction_parameter_eV_per_shared_site": 0.025, "formation_energy_eV_per_atom": -2.927, "density_g_per_cm3": 7.1, "volume_Å3_per_atom": 10.52, "volume_above_vegards_law_percent": 0.0, "mean_nearest_neighbour_distances_Å": {"Nb–O": 2.0, "Ta–O": 1.99}}, "structure": {"cell": {"a": 5.137, "c": 13.811}, "sites": [["Li", "6a", 0, 0, 0], [{"Nb": 0.125, "Ta": 0.875}, "6a", 0, 0, 0.217], ["O", "18b", 0.047, 0.3437, 0.2851]], "relaxed_in": "r²SCAN", "starting_structure": "one between the relaxed LiNbO3 and LiTaO3, both begun in the structure of LiNbO3, which is a measured one from the Crystallography Open Database"}, "ground_state": {"method": "r²SCAN", "program": "dft", "energy_above_hull_meV_per_atom": 1}, "notes_on_the_results": {"notes": ["The direct and indirect gaps are too close to tell which is the smaller.", "The gap with spin–orbit coupling is HSE06's, less the 0.08 eV that the coupling takes from r²SCAN's gap in this cell.", "The bowing is of the gap from near k = (0, 0, 0.43) to Γ, which is 5.09 eV in LiNbO3 and 5.44 in LiTaO3.", "The structure is the supercell's average, in LiNbO3's symmetry, and the atoms lie up to 0.03 Å from its sites. A learned potential took the relaxation's first steps, and DFT finished it."]}, "run_times": {"this_property": ["r²SCAN single point, 6 runs (10 atoms): from 4 s (432 k-points) to 12 s (96 k-points) on 4 vCPUs, summing to 54 s.", "r²SCAN relaxation, 2 runs (10 atoms, 108 k-points): 10 s (6 steps) and 14 s (8 steps) on 4 vCPUs (AMD EPYC).", "r²SCAN relaxation (120 atoms, 2×2×2 k-mesh, 6 steps): 4.1 min on 16 vCPUs (AMD EPYC).", "r²SCAN single point with band energies, 8 runs (10 atoms): from 2 s (108 k-points, bands at 4 k-points) to 14 s (108 k-points, bands at 66 k-points) on 4 vCPUs, summing to 55 s.", "r²SCAN single point with band energies (120 atoms, 1 k-point, bands at 26 k-points): 6.0 min on 16 vCPUs (AMD EPYC).", "The learned potential PET-MAD, first guess at the structure, which DFT may not use (10 atoms): 11 s on 4 vCPUs (Intel Xeon).", "The learned potential PET-MAD, relaxations of the shaken end members, with the choice of their supercell (120 atoms): 39 s on 4 vCPUs (Intel Xeon).", "HSE06 single point with band energies, 4 runs (10 atoms, bands at 7 k-points): from 15 s (12 k-points) to 62 s (4×4×4 k-mesh) on 16 vCPUs, summing to 1.9 min.", "icet and the learned potential PET-MAD, search for a special quasirandom structure, and its relaxation to start DFT from (120 atoms): 25 s on 4 vCPUs (Intel Xeon).", "r²SCAN+SOC single point with band energies, 2 runs (10 atoms, 12 k-points, bands at 7 k-points): 26 to 29 s each on 4 vCPUs (Intel Xeon).", "r²SCAN+SOC single point with band energies (120 atoms, 1 k-point, bands at 2 k-points): 9.4 min on 16 vCPUs (AMD EPYC).", "HSE06 single point with unfolded bands (120 atoms, 1 k-point, bands at 7 k-points): 18 min on 16 vCPUs (AMD EPYC).", "Together these used 11 vCPU-hours.", "Its runs, timed or not, include those on its pure end members."]}}